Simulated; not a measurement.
{"formula": "TlMn2SnO6", "space_group": "P1", "property": "Bader charges", "method": {"name": "r²SCAN+U (U = 1.7 eV on Mn), with Bader's analysis of the density", "program": "our DFT code", "known_error": "In our tests on over 100 crystals, our DFT code's and VASP's mean charges of an element differed by 0.01 e in the median, and by about 0.3 e at most, in perchlorates, where our DFT code's match a calculation with all the electrons."}, "notes": ["Sites are numbered by element in the order of the structure's list, and are given only where an element's atoms differ by 0.05 e or more.", "A Bader charge is not an oxidation state: in a salt it's usually smaller, and in an alloy it also counts how the atoms share the space.", "Our own script averages the atoms' charges, and gives any maximum of the density on a bond between two like atoms of a non-metal or metalloid to those atoms.", "The values leave out spin–orbit coupling.", "The remaining notes are on the crystal's structure and ground state.", "In our tests on oxides, the gap in r²SCAN with a U missed measured ones by 0.5 eV on average, and was about as often too wide as too narrow.", "r²SCAN+U can choose the wrong magnetic order, or give one to a crystal that really has none."], "structure": {"cell": {"a": 5.303, "b": 5.369, "c": 5.68, "alpha": 62.28, "beta": 89.56, "gamma": 61.58}, "sites": [["Tl", "1a", 0, 0, 0], ["Mn", "1a", 0.2147, 0.5669, 0.6394], ["Mn", "1a", 0.7309, 0.5382, 0.1887], ["Sn", "1a", 0.5181, 0.9628, 0.5539], ["O", "1a", 0.1356, 0.4289, 0.3923], ["O", "1a", 0.3303, 0.7243, 0.8408], ["O", "1a", 0.4187, 0.7498, 0.3776], ["O", "1a", 0.589, 0.0541, 0.8575], ["O", "1a", 0.7998, 0.0696, 0.3515], ["O", "1a", 0.9294, 0.4956, 0.8383]], "relaxed_in": "r²SCAN+U (U = 1.7 eV on Mn)", "starting_structure": "a calculated one from the Alexandria database"}, "values": {"mean_charges_e": {"Tl": 1.6, "Mn": 1.69, "Sn": 2.52, "O": -1.25}, "charges_of_unlike_sites_e": {"Mn1": 1.81, "Mn2": 1.57, "O1": -1.28, "O2": -1.2, "O3": -1.26, "O4": -1.25, "O5": -1.3, "O6": -1.22}, "mean_basin_volumes_Å3": {"Tl": 15.9, "Mn": 9.0, "Sn": 10.5, "O": 12.8}}, "ground_state": {"method": "r²SCAN+U", "program": "our DFT code", "energy_above_hull_meV_per_atom": 95, "magnetic_order": "antiferromagnetic"}, "run_times": {"this_property": ["Our DFT code, r²SCAN+U single point with Bader charges (20 atoms, 450 k-points, spin-polarised): 8.3 min on 16 vCPUs (Intel Xeon)."]}}